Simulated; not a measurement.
{"film": "amorphous Ga₂O₃", "defect": "one H in an oxygen vacancy", "method": "Plane-wave PAW DFT in VASP 6.6.1, with the potentials In_d, Ga_d_GW, Zn, O and H, at 450 eV, in a periodic amorphous cell of about 72 metal atoms, made self-consistent at the one k-point (¼, ¼, ¼). Each run begins with a rough one in PBEsol, which in a charged cell gives a BRMIX warning, as it starts from neutral atoms. Every run is a single point at a structure that r²SCAN relaxed in our DFT code, in a cell that a learned potential had quenched. A defect's structure is a minimum from a search about one site. It needn't be the lowest there, nor its charge the stable one. The cell has one defect for about 100 O, and a uniform background cancels any charge. Its O are matched to the perfect film's by the least movement, which also names any vacant site, and a distance from the defect is from the nearest of that site and its H. r²SCAN and LAK are meta-GGAs, and HSE06 is a screened hybrid. A shift is a core electron's binding energy, as XPS sees it, less its element's mean in the perfect cell. An initial-state shift has no hole, and is that of the depth of r²SCAN's 1s level, for the metals too. A shift with the hole comes from the cost in total energy of taking an electron from one atom's O 1s, In 3d, Ga 2p or Zn 2p shell and out of the cell, while the valence electrons relax, without spin, and the atoms and the other core electrons are held. That cost less the 1s level's depth is set against its mean over eight O, or two atoms of that metal, drawn at random from the perfect cell, and the difference is added to the initial-state shift. A defect's cell is aligned with the perfect one on the levels of the half of the atoms that lie furthest from the defect. The atoms described are any hydroxyl's O, the nearest metal to any H on metal and, where electrons are trapped, the nearby metal or pair of metals whose spheres gain most s electrons in r²SCAN. Beside an H, those must also match the metals that hold the electrons in our DFT code. If that leaves no O or no metal, the most changed one is added, which is that within 4 Å whose 1s level the defect moves most, up or down. In, Ga and Zn count as bonded to O within 2.65, 2.35 and 2.5 Å, and to H within 2.45, 2.2 and 2.25, and H to O within 1.3.", "film's_making": "The film is modelled by 8 cubic, periodic and stoichiometric cells of 180 atoms, with no surface and no hydrogen of their own. A learned potential cooled each from a melt, at 10 K/ps from 1,900 to 700 K, at no pressure. r²SCAN relaxed the cells to zero pressure, though a cube keeps a shear stress of about 1 GPa, and aged them: it put a vacancy (neutral, and +2) or a proton at each O, or a hydride beside each metal atom, relaxed, undid that and relaxed again, and kept any form that was over 0.04 eV lower with no O–O or metal–metal bond. A wider search can still find lower ones. A sputtered or ALD film isn't made so, and its structure may differ.", "known_errors": "An initial-state shift can have the wrong sign beside a defect: in our first 450 or so defects, r²SCAN's hole added 0.4 to 1.0 eV at a hydroxyl, and took 0.3 to 1.0 eV from a metal with trapped electrons, 0.2 ± 0.1 from a hydride's metal and 0.1 ± 0.2 from an O beside a vacancy. Beside a charged defect that was alone, with no free carriers, the shifts would be roughly 0.2 eV higher for each positive charge and lower for each negative one, which can be 100% of them, and that isn't added. The few drawn atoms leave the zero of the shifts with a hole unsure by about 0.04 eV, or 8% of a shift of 0.5 eV. In five defects' cells, a cutoff of 600 eV or four k-points moved r²SCAN's shifts by at most 0.01 eV, or 2% of their mean size. Between gases, such shifts were within about 5% of those of PySCF with all electrons, though each metal had only two or three gases. No larger cell was tried, and no second code has repeated a film.", "lab_check": "Against hydroxyls' measured O 1s shifts in eight crystalline hydroxides and oxyhydroxides, r²SCAN's were 14% (0.16 eV) off on average, mostly too small, which passes our bar of 25%. LAK's and HSE06's were 12% off. In amorphous InGaZnO₄, ZnGa₂O₄ and ZnAl₂O₄, seven separations of O 1s from a metal's line, less the same in that metal's own oxide, were 92% (0.23 eV) off in r²SCAN, which misses that bar, though the sources themselves scatter by 0.1 to 0.3 eV. The shifts of metal–metal bonds in GaSe and InSe had the right sign and were 33% too small, but are too few for a test. No shift at a vacancy or a hydride was checked.", "series": "XPS shifts: single H atoms in oxygen vacancies in amorphous Ga₂O₃", "cell": {"name": "cell 3, site 104", "atoms_with_no_defect": "Ga72 O108", "side_Å": 12.74, "film's_density_g/cm³": 5.26}, "charge": "+1", "hydrogen_is": "H on metal", "metals_about_the_vacant_site_in_the_perfect_film": "Ga3", "atoms_within_4_Å_of_the_defect_or_described_below,_by_their_numbers_in_this_cell,_xyz_in_Å": "the vacant site: 0.16 0.02 0.09; H 179: 0.00 0.00 0.00; Ga 22: -0.27 -1.10 -1.15; Ga 7: 1.83 -0.68 0.97; Ga 6: -0.88 1.44 1.14; O 171: 0.76 0.12 2.32; O 85: 1.53 -1.86 -0.45; O 80: 0.74 2.42 0.59; O 175: -1.79 -0.15 1.87; O 90: -1.86 -0.30 -1.90; O 118: -2.03 1.85 -0.26; O 158: 0.25 1.46 -2.51; Ga 24: -0.58 -1.33 2.58; O 87: 0.70 -1.06 -2.81; O 116: 3.24 0.33 0.42; Ga 39: 0.67 2.77 -1.29; O 166: -1.13 -2.75 -1.09; Ga 17: -3.24 0.39 -0.74; O 73: -0.28 -2.92 1.67; O 176: 2.52 -2.10 1.94; Ga 27: -1.40 0.88 -3.31; Ga 61: 3.55 1.11 -1.24; O 130: -3.48 -1.55 -0.37; Ga 16: 2.20 -2.19 -2.35; O 104: 3.09 -0.18 -2.49; O 178: -1.84 2.69 2.19; O 120: 2.56 2.66 -1.67", "atoms": [{"line": "O 1s of atom 171", "is": "the most changed O within 4 Å", "neighbours_(and_how_many_O_each_metal_has)": "Ga at 1.90 Å (4 O), Ga at 1.93 Å (4 O), Ga at 1.99 Å (4 O)", "from_the_defect_Å": 2.31, "in_the_perfect_film": "Ga at 1.85 Å (4 O), Ga at 1.94 Å (4 O), Ga at 1.99 Å (5 O)", "moved_from_there_Å": 0.19, "initial-state_shift_in_r²SCAN_eV": 1.48, "of_which_the_change_from_the_perfect_film_eV": 0.91, "shift_with_the_hole_eV": {"r²SCAN": 1.18, "LAK": 1.2, "HSE06": 1.24}}, {"line": "Ga 2p of atom 22", "is": "the nearest metal to an H on metal", "neighbours": "O at 1.86, 1.92, 1.93 and 2.07 Å; H at 1.62 Å; nearest metal Ga at 2.95 Å", "from_the_defect_Å": 1.62, "in_the_perfect_film": "O at 1.81, 1.86, 1.92, 1.94 and 2.10 Å; nearest metal Ga at 2.92 Å", "moved_from_there_Å": 0.08, "initial-state_shift_in_r²SCAN_eV": 0.41, "of_which_the_change_from_the_perfect_film_eV": 0.41, "shift_with_the_hole_eV": {"r²SCAN": 0.18, "LAK": 0.21, "HSE06": 0.16}}], "other_atoms_within_4_Å": {"columns": "the atom (and its neighbours), its distance from the defect in Å, its initial-state shift in r²SCAN, and the change in that from the perfect film, in eV", "rows": ["Ga 7 (4 O and 1 H, was 5 O) 2.01 0.78 0.70", "Ga 6 (4 O and 1 H, was 5 O) 2.04 0.47 0.56", "O 85 (Ga4) 2.39 0.34 0.49", "O 80 (Ga3) 2.51 0.50 0.41", "O 175 (Ga3) 2.60 0.52 0.47", "O 90 (Ga4) 2.67 0.09 0.05", "O 118 (Ga3) 2.76 -0.40 0.12", "O 158 (Ga3) 2.91 -0.15 0.01", "Ga 24 (4 O) 2.93 1.00 0.34", "O 87 (Ga4) 3.08 0.34 0.04", "O 116 (Ga3) 3.11 0.78 0.24", "Ga 39 (4 O) 3.12 0.49 0.04", "O 166 (Ga3) 3.17 0.14 0.01", "Ga 17 (5 O) 3.35 -0.17 0.01", "O 73 (Ga3) 3.36 0.57 0.16", "O 176 (Ga3) 3.67 0.19 0.24", "Ga 27 (5 O) 3.70 0.14 0.01", "Ga 61 (4 O) 3.80 0.25 0.13", "O 130 (Ga3) 3.83 -0.45 -0.01", "Ga 16 (6 O, was 5 O) 3.87 -0.05 0.15", "O 104 (Ga4, was Ga3) 3.91 0.04 0.21", "O 178 (Ga3) 3.92 -0.02 0.16", "O 120 (Ga3) 3.98 0.22 0.06"]}, "initial-state_shifts_in_r²SCAN_of_the_cell's_107_O": {"mean_change_from_the_perfect_film_of_the_16_within_4_Å_eV": 0.22, "greatest_eV": {"here": 1.48, "at_the_same_sites_in_the_perfect_film": 0.91}, "number_over_+0.8_eV": {"here": 2, "at_the_same_sites_in_the_perfect_film": 1}}, "rough_addition_to_the_shifts_beside_the_defect_if_it_were_alone,_with_no_background_or_free_carriers,_as_a_point_charge_in_the_film's_calculated_static_permittivity_eV": 0.24, "mean_seconds_for_one_hole_on_16_vCPUs,_with_the_last_two_starting_from_r²SCAN's_orbitals": {"the start in PBEsol": 250, "r²SCAN": 366, "LAK": 338, "HSE06": 2770}, "run_times": ["r²SCAN ground state, with core levels and field gradients, in VASP, 2 runs (180 atoms): 475 to 595 s each on 16 vCPUs (Intel Xeon).", "single points with a core hole in r²SCAN, then LAK, then HSE06, in VASP, 2 runs (180 atoms): 3,574 to 3,879 s each on 16 vCPUs (AMD EPYC).", "LAK ground state, with core levels and field gradients, in VASP (180 atoms): 722 s on 16 vCPUs (Intel Xeon).", "HSE06 ground state, with core levels and field gradients, in VASP (180 atoms): 2,648 s on 16 vCPUs (Intel Xeon)."]}